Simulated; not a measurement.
{"formula": "YPdZn4", "space_group": "F-43m", "property": "relaxed structure and formation energy", "method": {"name": "r²SCAN", "program": "dft", "known_error": "On alloys and other crystals with few anions or none in our tests, it missed measured formation enthalpies by 0.05 eV per atom and volumes by 1.5% on average. Its competing phases and elements may have used any of our builds. Put on one zero, their energies agreed within 0.13 meV per atom in nine of ten, but about one magnetic run in fifty ended in another state."}, "notes": ["A learned potential took the relaxation's first steps, and DFT finished it. No distortion of lower symmetry was looked for, except any that an order of spins or orbitals brings, so the crystal may be unstable against one.", "The hull is built from a list of measured and predicted phases of these elements, in the same method. Most of those were relaxed by a learned potential and then loosely by DFT, which in a few left the potential's cell as it was.", "In our tests the cohesive energies of 22 transition metals missed by 0.4 eV per atom on average, and a compound carries its elements' errors in proportion.", "The states at the Fermi level are averaged over about 0.1 eV.", "The formation energy is relative to hcp Y (ferromagnetic in r²SCAN, unlike the real metal; the moments lower that metal by about 40 meV per Y atom), fcc Pd (ferromagnetic in r²SCAN, unlike the real metal; the moments lower that metal by about 10 meV per Pd atom) and hcp Zn.", "Our list of phases has no other structure of this formula, so none was compared."], "values": {"formation_energy_eV_per_atom": -0.414, "energy_above_hull_meV_per_atom": 92, "cohesive_energy_eV_per_atom": 2.77, "band_gap_eV": 0.0, "states_at_fermi_level_per_eV_per_atom": 0.65, "unenhanced_sommerfeld_coefficient_mJ_per_K2_per_mol_of_atoms": 1.53, "density_g_per_cm3": 7.83, "volume_Å3_per_atom": 16.15, "magnetic_order": "none", "dimensions_of_bonding": 3, "is_polar": false, "nearest_neighbours_Å": {"Zn–Zn": 2.55, "Pd–Zn": 3.02, "Y–Zn": 3.03}, "neighbours": {"Y": "12 Zn at 3.03 Å and 4 Pd at 3.16 Å", "Pd": "12 Zn at 3.02 Å and 4 Y at 3.16 Å", "Zn": "6 Zn (3 at 2.55 and 3 at 2.60 Å), 3 Pd at 3.02 Å and 3 Y at 3.03 Å [icosahedron]"}, "lowest_mixture_of_other_formulas": [{"formula": "YZn5", "space_group": "P6/mmm", "share_of_atoms": 0.5, "formation_energy_eV_per_atom": -0.345, "structure_is_from": "the Materials Project"}, {"formula": "YPd2Zn3", "space_group": "P6/mmm", "share_of_atoms": 0.5, "formation_energy_eV_per_atom": -0.668, "structure_is_by_analogy": true}], "energy_above_that_mixture_meV_per_atom": 92}, "structure": {"cell": {"a": 7.292}, "sites": [["Y", "4a", 0, 0, 0], ["Pd", "4c", 0.25, 0.25, 0.25], ["Zn", "16e", 0.6239, 0.6239, 0.6239]], "relaxed_in": "r²SCAN", "before_relaxation": {"source": "a calculated one from the Alexandria database", "space_group": "F-43m", "cell": {"a": 7.374}, "sites": [["Y", "4a", 0, 0, 0], ["Pd", "4c", 0.25, 0.25, 0.25], ["Zn", "16e", 0.6241, 0.6241, 0.6241]]}}, "notes_on_the_results": {"notes": ["No lower state came from starting with parallel or opposed spins."]}, "run_times": {"relaxation_and_ground_state": ["The learned potential PET-MAD, first guess at the structure, which DFT may not use (6 atoms): 11 s on 4 vCPUs (AMD EPYC).", "r²SCAN single point, 14 runs: from 5 s (6 atoms, 432 k-points, light settings) to 60 s (12 atoms, 256 k-points, spin-polarised, light settings) on 4 vCPUs (Intel Xeon), summing to 5.5 min.", "r²SCAN relaxation (6 atoms, 7×7×7 k-mesh, 4 steps): 11 s on 4 vCPUs (Intel Xeon).", "r²SCAN single point with band energies (6 atoms, 8×8×8 k-mesh, bands at 96 k-points): 19 s on 4 vCPUs (Intel Xeon).", "Together these used 25 vCPU-minutes."]}}